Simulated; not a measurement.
{"formula": "ZrRuTe", "space_group": "F-43m", "property": "lattice thermal conductivity", "of": {"temperature_K": 600}, "method": {"name": "the phonons' Boltzmann equation with three-phonon, four-phonon and isotope scattering, and wave-like tunnelling between branches, on forces from r²SCAN", "program": "The DFT code, phono3py 4.13 and FourPhonon 1.3, with our own scripts for the force constants", "known_error": "In our test of r²SCAN near 300 K on 44 crystals that are bonded in three dimensions, it lay typically 13% above single crystals' measured values and 50% above polycrystals', and one in ten was off by a factor of 2."}, "notes": ["The crystal is taken as perfectly ordered, and any mixing of its elements on one kind of site, as in a solid solution, would usually lower the conductivity, and greatly if their masses differ widely.", "The conductivity is a mean over directions, for the perfect lattice as it is at 0 K, whether or not that survives to this temperature.", "The force constants were fitted to the forces in 78 randomly displaced supercells, with Born charges found by perturbation theory with r²SCAN.", "The strongest bonds set the cubic forces' share, which says little of a loosely held atom.", "The carriers' medians are weighted by the heat that each mode carries, and that of the free path needn't be the product of the other two. These medians follow whichever modes still carry the heat, so more scattering can raise them.", "Branches are counted from the lowest at each wavevector.", "The phonons' mesh has 4,913 wavevectors, and a listed mode's share of the heat is that of all its equivalent wavevectors together. The modes nearest Γ also stand for the longer waves that the mesh misses, so their shares, and those of the lowest frequencies, depend on the mesh.", "Tunnelling between branches is in the conductivity, and is left out of the shares of the heat and of the medians.", "The grains' walls are taken to scatter every phonon.", "Wavevectors q are in the reciprocal axes of the conventional cell.", "The values leave out spin–orbit coupling.", "The remaining notes are on the crystal's structure and ground state.", "The gap in r²SCAN is typically 20 to 30% too narrow, by our tests."], "values": {"conductivity_W_per_m_K": 9.0, "isotopically_pure_conductivity_W_per_m_K": 9.4, "conductivity_in_100_nm_grains_W_per_m_K": 6.7, "frequency_below_which_heat_is_carried_in_100_nm_grains_cm-1": {"50%": 102, "90%": 169}, "percent_of_heat_by_the_lowest_three_branches_in_100_nm_grains": 84, "lattice_thermal_diffusivity_mm2_per_s": 4.6, "isochoric_heat_capacity_MJ_per_m3_K": 1.97, "heat_carriers": {"median_free_path_nm": 25, "median_speed_km_per_s": 2.7, "median_lifetime_ps": 7.4, "percent_of_heat_capacity_that_carries_half_the_heat": 4.0}, "frequency_below_which_heat_is_carried_cm-1": {"50%": 91, "90%": 163}, "percent_of_heat_by_frequency_cm-1": {"0 to 20": 6, "20 to 40": 11, "40 to 60": 11, "60 to 80": 14, "80 to 100": 14, "100 to 120": 17, "120 to 140": 10, "140 to 160": 6, "160 to 180": 5, "180 to 200": 3, "over 200": 3}, "percent_of_heat_by_branch": {"1": 23, "2": 28, "3": 36, "4": 5, "5": 2, "6": 3, "7 to 9": 3}, "modes_that_carry_the_most_heat": [{"branch": 3, "at": "q = (1/17, 1/17, 1/17)", "equivalent_wavevectors": 8, "frequency_cm-1": 28, "speed_km_per_s": 5.2, "lifetime_ps": 56, "percent_of_heat": 3.3}, {"branch": 3, "at": "q = (3/17, 1/17, 1/17)", "equivalent_wavevectors": 24, "frequency_cm-1": 54, "speed_km_per_s": 5.1, "lifetime_ps": 16, "percent_of_heat": 2.0}, {"branch": 1, "at": "q = (1/17, 1/17, 1/17)", "equivalent_wavevectors": 8, "frequency_cm-1": 15, "speed_km_per_s": 2.8, "lifetime_ps": 110, "percent_of_heat": 1.9}, {"branch": 2, "at": "q = (1/17, 1/17, 1/17)", "equivalent_wavevectors": 8, "frequency_cm-1": 15, "speed_km_per_s": 2.8, "lifetime_ps": 110, "percent_of_heat": 1.9}, {"branch": 3, "at": "q = (2/17, 2/17, 0)", "equivalent_wavevectors": 12, "frequency_cm-1": 46, "speed_km_per_s": 5.1, "lifetime_ps": 21, "percent_of_heat": 1.4}, {"branch": 3, "at": "q = (2/17, 0, 0)", "equivalent_wavevectors": 6, "frequency_cm-1": 33, "speed_km_per_s": 5.3, "lifetime_ps": 32, "percent_of_heat": 1.4}, {"branch": 1, "at": "q = (3/17, 1/17, 1/17)", "equivalent_wavevectors": 24, "frequency_cm-1": 29, "speed_km_per_s": 2.7, "lifetime_ps": 34, "percent_of_heat": 1.2}, {"branch": 3, "at": "q = (4/17, 2/17, 0)", "equivalent_wavevectors": 24, "frequency_cm-1": 72, "speed_km_per_s": 4.9, "lifetime_ps": 11, "percent_of_heat": 1.2}], "heat_capacity_weighted_anharmonic_linewidth_percent_of_frequency": 0.76, "cubic_forces_at_classical_thermal_displacements_percent_of_harmonic": 18, "four_phonon_percent_of_heat_carrying_phonons_scattering": 9, "tunnelling_percent_of_conductivity": 1}, "structure": {"cell": {"a": 6.292}, "sites": [["Zr", "4a", 0, 0, 0], ["Ru", "4c", 0.25, 0.25, 0.25], ["Te", "4b", 0.5, 0.5, 0.5]], "relaxed_in": "r²SCAN", "starting_structure": "a calculated one from the Open Quantum Materials Database"}, "ground_state": {"method": "r²SCAN", "program": "dft", "energy_above_hull_meV_per_atom": 0, "magnetic_order": "none"}, "notes_on_the_results": {"notes": ["The conductivity would be 12% higher without four-phonon scattering, and 1% lower in the relaxation-time approximation.", "Our own correction for the longest sound waves, which phono3py's mesh samples poorly, gives 5% of the conductivity.", "By the fitted force constants, the lowest optical mode at Γ is 181 cm⁻¹, with 60% of its kinetic energy on Te, 23% on Zr and 17% on Ru; and the lowest mode of the waves that double the cell, at L, is 107 cm⁻¹, moving the atoms mostly across the wavevector, with 45% of its kinetic energy on Ru, 40% on Te and 15% on Zr. A mode can be low because its atoms are heavy, so these shares needn't show which atom is held most loosely.", "A separate calculation of its harmonic spectrum, by frozen waves, found no imaginary mode at its own wavevectors."]}, "run_times": {"this_property": ["Drawing of randomly displaced supercells: 1 s on 4 vCPUs (AMD EPYC).", "r²SCAN single point, 74 runs: from 15 s (18 atoms, 18 k-points) to 36 s (27 atoms, 18 k-points) on 4 vCPUs (AMD EPYC), summing to 30 min.", "r²SCAN single point, 8 runs (30 atoms): from 8 s (16 k-points) to 23 s (36 k-points) on 16 vCPUs (AMD EPYC), summing to 2.1 min.", "r²SCAN DFPT permittivity and Born charges with their ground state (3 atoms, 7×7×7 k-mesh, further k-points of its own for the field's response): 12 s on 4 vCPUs (AMD EPYC).", "phono3py and FourPhonon, phonon Boltzmann transport with three-phonon scattering and randomly sampled four-phonon processes, after a fit of force constants to given forces (3 atoms, 4,913 three-phonon q-points): 1.9 min on 16 vCPUs (AMD EPYC).", "Together these used 3.1 vCPU-hours."]}}